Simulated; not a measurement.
{"formula": "EuIrGeH", "space_group": "P4/nmm", "property": "band gap", "method": {"name": "HSE06, without phonons or spin–orbit coupling", "program": "dft", "known_error": "In our tests HSE06 closed several narrow gaps, of up to 0.3 eV, and an optical one of 0.75 eV. A zero can also be false where the real crystal has a lower symmetry."}, "notes": ["The run keeps the crystal's symmetry, so it could miss a gap that needs orbitals or charges to order.", "The remaining notes are on the crystal's structure and ground state.", "r²SCAN puts Eu's filled 4f levels too high, which narrows the gap of a compound of divalent Eu or closes it, and its volume can be 5% too small. It also binds trivalent Eu too weakly, by about 0.6 eV for each Eu atom beyond its usual error, in our test against measurement.", "r²SCAN can choose the wrong magnetic order in a metal."], "caution": "The crystal's structure or ground state is in some doubt; see the notes after the results.", "structure": {"origin_choice": 2, "cell": {"a": 4.123, "c": 7.849}, "sites": [["Eu", "2c", 0.25, 0.25, 0.3452], ["Ir", "2a", 0.75, 0.25, 0], ["Ge", "2c", 0.25, 0.25, 0.8287], ["H", "2b", 0.75, 0.25, 0.5]], "relaxed_in": "r²SCAN", "starting_structure": "a guess, made by putting other elements into another crystal's structure, and relaxing or resizing it with learned potentials"}, "values": {"band_gap_eV": 0.0}, "ground_state": {"method": "r²SCAN", "program": "dft", "energy_above_hull_meV_per_atom": 0, "band_gap_eV": 0.0, "band_gap_with_spin_orbit_eV": 0.0, "magnetic_order": "ferromagnetic"}, "notes_on_the_results": {"notes": ["Neither spin has a gap at the Fermi level in HSE06.", "The remaining notes are on the crystal's structure and ground state.", "Spin–orbit coupling takes the ground state's density of states at the Fermi level from 0.67 to 0.90 per eV per atom. So large a change may come from a sharp peak, and is then unreliable."]}, "run_times": {"this_property": ["HSE06 single point with band energies, 2 runs (8 atoms, 128 k-points, bands at 6 k-points, spin-polarised): 42 to 47 s each on 16 vCPUs (Intel Xeon).", "PBEsol+U single point, 2 runs (8 atoms, 18 k-points, spin-polarised): 3 to 4 s each on 4 vCPUs.", "PBEsol+U search for the lowest filling of the orbitals (8 atoms, 18 k-points, spin-polarised, light settings): 3 s on 4 vCPUs (AMD EPYC).", "Together these used 24 vCPU-minutes."]}}